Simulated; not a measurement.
{"formula": "AgMoTeO6", "space_group": "P-31c", "property": "refractive index and optical absorption", "method": {"name": "r²SCAN by independent particles, moved to HSE06's gap, without excitons, local fields, phonons or spin–orbit coupling", "program": "dft", "known_error": "We have no test on magnets, and in our tests on 54 other crystals with direct gaps over 1.2 eV, it missed the refractive index measured below the gap by 3% on average."}, "notes": ["Spin–orbit coupling, which is left out, may change the gap and this spectrum.", "The onsets share the error of HSE06's gap. In our one test on a magnet of a 4d or 5d metal HSE06's gap was about 2 eV wider than the measured one, and in 44 magnetic insulators of 3d metals it missed by 0.7 eV on average.", "The remaining notes are on the crystal's structure and ground state.", "r²SCAN can choose the wrong magnetic order, or give one to a crystal that really has none."], "caution": "Some of these results are doubtful; see the notes after them.", "structure": {"cell": {"a": 5.282, "c": 10.011}, "sites": [["Ag", "2b", 0, 0, 0], ["Mo", "2c", "1/3", "2/3", 0.25], ["Te", "2d", "2/3", "1/3", 0.25], ["O", "12i", 0.0016, 0.391, 0.6415]], "relaxed_in": "r²SCAN", "starting_structure": "a calculated one from the Alexandria database"}, "values": {"refractive_index_at_long_wavelengths": 2.51, "electronic_permittivity": 6.34, "refractive_index_at_589_nm": 3.05, "refractive_index_at_589_nm_by_polarisation": {"across c": 3.37, "along c": 2.36}, "birefringence_at_long_wavelengths": 0.534, "birefringence_at_589_nm": 1.492, "abbe_number": null, "onset_of_direct_absorption_at_1_per_μm_eV": 1.71, "onset_above_band_gap_eV": 0.04, "onset_of_direct_absorption_at_10_per_μm_eV": 1.77, "direct_absorption_at_589_nm_per_μm": 23, "efficiency_of_an_ideal_solar_cell_0.5_μm_thick_by_direct_absorption_percent": 28.0}, "ground_state": {"method": "r²SCAN", "program": "dft", "energy_above_hull_meV_per_atom": 118, "magnetic_order": "antiferromagnetic", "kind_of_order_is_decided_in_this_method": false}, "notes_on_the_results": {"notes": ["Every transition is moved up by 1.13 eV, which makes the least direct gap 1.71 eV, as in HSE06. The band gap in HSE06 is 1.67 eV, and without phonons nothing is absorbed between the two.", "The transition across r²SCAN's least direct gap is weak: its Kane energy 2|p|²/m is 0.04 eV, as a mean over polarisations (0.07 across c and 0.00 along c). Several states lie at each end, and the Kane energy is summed over those at one end. No transition at that point up to 3.0 eV higher has a mean Kane energy of 1 eV. But absorption is strong just above that gap, so the transition across the least direct gap doesn't describe the edge.", "Some polarisation reaches 1 per μm at 1.71 eV, and at 2.07 eV all of them do, a spread of 0.36 eV. By axis, it is first reached at 1.71 eV across c and 2.07 eV along c.", "Up to 9 eV, the mean ε₂, smoothed, has 5 peaks, of which the lowest in energy and the most prominent are 5.0 at 2.1 eV, 5.5 at 2.9 eV, 3.6 at 3.8 eV and 4.8 at 5.4 eV.", "Light of 589 nm lies above the direct gap, so the index there is the real part of a complex one, which we haven't tested and which can change fast with the wavelength. The mean index doesn't rise from 656 nm to 486, where it is 2.75 and 2.68, so it has no Abbe number.", "The mean indices, the absorption, its onsets and the efficiency are from n and k averaged over the three principal polarisations, whose permittivities are the eigenvalues of the complex tensor. The electronic permittivity is the mean of those eigenvalues in the static limit, and so needn't be the mean index squared. At 589 nm the three polarisations have indices of 2.36, 2.94 and 3.85, and coefficients 4πk/λ of 1.2, 15 and 52 per μm. The calculated state has less symmetry than the space group, so the principal polarisations aren't those that the space group singles out, and this spectrum is that of one domain. A figure across c is from ε averaged over that plane. The onsets that are given for single polarisations are for linear ones, which needn't be these. Where the polarisations differ much, a real film or powder can be far from their mean, depending on its grains' size and orientation.", "Sunlight (AM1.5G) offers 23.4 mA/cm² above the band gap of 1.67 eV, of which a film 500 nm thick on a mirror, with no reflection at its front, absorbs 22.2. With only the radiative loss of a perfect absorber with that gap, a film's efficiency would be 28.0%. That is as uncertain as the absorption near the edge.", "The shift exceeds the gap that it corrects, so the strength of the absorption near the edge is uncertain. Where that absorption is strong, the index is uncertain too, even at long wavelengths. In a magnet one shift for all transitions is crude, and those within an ion's own shell, which colour many such crystals, are missing. Its magnetic order, with its orbitals, has less symmetry than the given structure, and so adds to any difference between polarisations. Domains, or warmth, would average that part out. If p, d or f levels of Te form a band edge, spin–orbit coupling mixes them, which can brighten a weak or forbidden transition, though not one that parity forbids, and can shrink the spread between polarisations.", "The order of its spins splits polarisations that the given structure makes alike, so the spread of the onsets is unsure, and the birefringence may owe something to that order.", "HSE06 can hold up moments and open a false gap in a compound of a 4d or 5d metal that is really a metal, as many ruthenates and molybdates are.", "The remaining notes are on the crystal's structure and ground state.", "The magnetic order is undecided, since the states that were compared may fill their orbitals differently.", "In its magnetic order, a distortion shifts atoms by up to 0.02 Å, which is averaged out in the structure that is given.", "Without a U, the gap in r²SCAN of a compound with moments on an open d shell can be several times too narrow."]}, "run_times": {"this_property": ["HSE06 single point with band energies (36 atoms, 16 k-points, bands at 6 k-points, spin-polarised): 90 s on 32 vCPUs (AMD EPYC).", "r²SCAN single point with independent-particle optics, 2 runs (36 atoms, 90 k-points, spin-polarised): 58 s (1 k-point for the optics, 66 empty bands) and 46 min (125 empty bands) on 16 vCPUs (AMD EPYC).", "Together these used 13 vCPU-hours."]}}